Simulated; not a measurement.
{"step": "SiClCH3* → CH3* + SiCl*", "face": "NiSi(010)", "about": "Part of a network of reactions for the thermal atomic layer deposition of NiSi on itself. The slab was cut from the crystal at rev-vdW-DF2's lattice (a = 5.156, b = 3.364, c = 5.600 Å), and is 6.7 Å thick, with its lowest 40% of atoms held and Ni and Si outermost. In rev-vdW-DF2 its surface energy is 16% above that of the lowest face that was tried, (111), at chemical potentials midway between those of the film's equilibria with its two neighbouring solids. In rev-vdW-DF2's tests of this slab with Cl, CO and an adatom, a finer k-mesh than the energies' moved an energy of adsorption by up to 0.01 eV (0.9%), a wider cell (where the site was the same) by 0.05 eV (3.9%), and more held layers by 0.03 eV (2.3%), where the percentages are of those energies' mean size. Large adsorbates in the wide cell also shift the top atoms sideways, by up to 0.5 Å, which those tests don't cover. ", "method": "Plane-wave PAW DFT in our DFT code. rev-vdW-DF2 made the structures and vibrations, from starts that learned potentials proposed, and r²SCAN+rVV10, optB88-vdW and RPBE are single points on those structures. optB88-vdW is close kin to rev-vdW-DF2, so their agreement shows little, and RPBE has no dispersion, so it binds large fragments too weakly. A star marks what is adsorbed. Each fragment is alone in its cell on a clean face, where a film that grows is crowded and rough. Energies are electronic, with no zero-point energy unless they say so. The slab is Ni40Si40, with its lowest 32 atoms held, in a cell of 1.16 nm² by 22.5 Å, with a dipole correction. Its k-mesh is 2×2 shifted for structures and 3×3 shifted for energies, which are extrapolated from a Gaussian smearing of 0.2 eV. Each energy had a search for lower electronic states. rev-vdW-DF2's also tested for a magnet, and the other methods have spin only where it found one. Wavenumbers are with the slab held still, so by the reduced mass the stretch of a bond to one of its atoms is too low, by up to about half where that atom is much the lighter. Reactants and products are each at their lowest found, and apart, from runs that aren't among those timed here. Atoms count as bonded within 1.22 times the sum of their covalent radii plus 0.1 Å, and hollows of different stacking aren't told apart.", "search": "The learned potential PET-MAD began 36 scans and 80 guesses with the bonds half made, and refined the lowest, which it also tried at 24 other places. Another learned potential climbed from 32 copies of the lowest tops. DFT tried 4 of the lowest paths, and a lower one may exist. Moves between sites and conformers are taken to be faster than the step. One calculator jumped between all these structures, which is the likely cause of any warning on its trajectory's energy.", "known_errors": ["Against 15 barriers of small molecules on Ru, Rh, Ir and NiAl, derived from measurements (three are those of functionals that match molecular beams, one of them RPBE), the mean absolute error was 0.41 eV (46% of the mean size) in rev-vdW-DF2, 0.50 (55%) in r²SCAN+rVV10, 0.35 (39%) in optB88-vdW and 0.16 (18%) in RPBE. On average rev-vdW-DF2 put the 7 from the gas 0.56 eV (77%) too low, the 5 splittings on the surface 0.29 eV (31%) too low and the 3 recombinations 0.28 eV (22%) too high. In rev-vdW-DF2, 29 differences between them of over 0.2 eV (0.87 on average) were 58% off, and 86% had the right sign. So rev-vdW-DF2 missed our pass mark (0.2 eV and 25%, with differences under 50% off and 85% right in sign). RPBE met it. Trends between faces are barely tested. No measured case had a halogen, a precursor or a large ligand, or was on Mo or a silicide.", "A random 162 steps were searched again on PET-MAD alone, about three times as hard and from another seed. In rev-vdW-DF2 its top was over 0.1 eV lower (about 14% of a typical barrier) in 24, and that much higher in 11. Only 10 of the lower ones were converged saddles that lead to the products, and those were at most 0.5 eV lower.", "As a test of the program alone, VASP made r²SCAN+rVV10 single points on the same structures for 1099 steps of smaller fragments without spin. Its barriers differed from our DFT code's by a mean 0.004 eV (0.6% of their mean size), and by at most 0.03."], "outcome": "The top is a saddle that was converged on DFT's forces, with a negative curvature along its mode. DFT relaxations from its two sides gave the structures before and after it. Those could stop at 0.05 eV/Å, so either may be a shelf and no true minimum.", "top_above_the_reactants_eV": {"rev-vdW-DF2": 0.74, "r²SCAN+rVV10": 0.76, "optB88-vdW": 0.83, "RPBE": 0.81, "range": "0.09 eV, 11% of their mean size (0.09 eV without RPBE)"}, "reaction_energy_eV": {"rev-vdW-DF2": -0.26, "r²SCAN+rVV10": -0.24, "optB88-vdW": -0.21, "RPBE": -0.3, "range": "0.09 eV, 36% of their mean size (0.05 eV without RPBE)", "signs": "agree"}, "rates": {"about": "By transition-state theory, at kT/h over the highest in free energy of the top and the two sides, with no tunnelling, diffusion or count of equivalent paths. Where two fragments meet, a constant is per site, and is to be multiplied by both coverages. The adsorbate's atoms vibrate harmonically on a rigid slab, with imaginary modes and those under 50 cm⁻¹ raised to that, which understates the entropy of what is loosely bound.", "°C": [200, 300, 400], "forward": {"rev-vdW-DF2_zero_point_change_to_the_top_eV": -0.04, "rev-vdW-DF2_prefactor_over_the_top_at_300_°C_per_s": "3.0e+12", "log10_rate_constant_per_s": {"rev-vdW-DF2": [5.0, 6.3, 7.3], "r²SCAN+rVV10": [4.8, 6.2, 7.1], "optB88-vdW": [4.1, 5.6, 6.6], "RPBE": [4.3, 5.7, 6.7], "range": [0.9, 0.7, 0.7], "range_without_RPBE": [0.9, 0.7, 0.7]}}, "backward": {"rev-vdW-DF2_zero_point_change_to_the_top_eV": -0.03, "rev-vdW-DF2_prefactor_over_the_top_at_300_°C_per_s": "2.5e+12", "log10_rate_constant_per_s": {"rev-vdW-DF2": [2.1, 3.9, 5.2], "r²SCAN+rVV10": [2.0, 3.9, 5.2], "optB88-vdW": [1.7, 3.6, 4.9], "RPBE": [0.8, 2.9, 4.3], "range": [1.3, 1.0, 0.9], "range_without_RPBE": [0.4, 0.3, 0.3]}}}, "in_rev-vdW-DF2": {"apart": {"SiClCH3*": "Si to 2 Si; Cl to 1 Ni", "CH3*": "C to 1 Si", "SiCl*": "Si to 2 Ni and 2 Si"}, "along_the_path": {"before": {"eV_against_the_top_on_the_structures_mesh": -0.38, "parting_C1–Si5_Å": 1.89, "bonded": "Si to 1 Ni and 2 Si"}, "top": {"eV_against_the_top_on_the_structures_mesh": 0.0, "parting_C1–Si5_Å": 2.09, "bonded": "C to 1 Si; Si to 1 Ni and 2 Si"}, "after": {"eV_against_the_top_on_the_structures_mesh": -1.07, "parting_C1–Si5_Å": 3.53, "bonded": "C to 1 Si; Si to 2 Ni and 2 Si"}}, "at_the_top": {"bonds_to_the_slab_Å": {"C1–Si(s)": [2.25], "Si5–Ni(s)": [2.26], "Si5–Si(s)": [2.35, 2.5]}, "own_bonds_Å": {"C1–H2": 1.1, "C1–H3": 1.11, "C1–H4": 1.1, "C1–Si5": 2.09, "Si5–Cl6": 2.1}, "bader_charge_e": -0.16, "bader_charges_e": {"C1": -0.77, "H2": 0.05, "H3": 0.04, "H4": 0.08, "Si5": 1.17, "Cl6": -0.73}, "work_function_eV": {"clean": 5.01, "with_it": 4.92}, "d_band_centre_of_the_bonded_atoms_when_clean_eV": -1.77, "largest_move_of_a_slab_atom_Å": 0.13, "wavenumbers_cm-1": "102i 61 85 119 166 201 278 332 398 495 603 706 1211 1335 1363 2824 2933 3018", "structure_Å": "C1 0.00 0.00 2.00; H2 1.10 -0.01 2.04; H3 -0.31 -1.05 1.81; H4 -0.43 0.17 3.00; Si5 -0.63 1.90 1.42; Cl6 -0.86 2.78 3.32; Si(s) -0.99 -0.11 -0.01; Si(s) 1.19 2.57 0.08; Ni(s) -2.35 1.66 -0.02"}}, "run_times": ["a search for a fragment's poses with the learned potential PET-MAD (86 atoms): 436 s on 16 vCPUs (AMD EPYC).", "a search for a step's saddles with the learned potential PET-MAD (86 atoms): 4,014 s on 16 vCPUs (AMD EPYC).", "rev-vdW-DF2 search for a saddle and its ends in our DFT code, with the learned potential PET-MAD choosing the steps, 2 runs (86 atoms): 695 to 5,530 s each on 16 vCPUs (Intel Xeon).", "rev-vdW-DF2 relaxation of a slab in our DFT code (80 atoms): 40 s on 16 vCPUs (Intel Xeon).", "rev-vdW-DF2 single point on a slab in our DFT code, with a search for lower electronic states, 3 runs (80 to 86 atoms): 25 to 460 s each on 16 vCPUs (AMD EPYC, Intel Xeon).", "r²SCAN+rVV10 single point on a slab in our DFT code, with a search for lower electronic states, 2 runs (80 to 86 atoms): 193 to 243 s each on 16 vCPUs (AMD EPYC, Intel Xeon).", "optB88-vdW single point on a slab in our DFT code, with a search for lower electronic states, 2 runs (80 to 86 atoms): 41 to 48 s each on 16 vCPUs (AMD EPYC, Intel Xeon).", "RPBE single point on a slab in our DFT code, with a search for lower electronic states, 2 runs (80 to 86 atoms): 28 to 35 s each on 16 vCPUs (AMD EPYC).", "searches for saddles and their ends with a learned potential, and not DFT (86 atoms): 23 s on one shared H100.", "rev-vdW-DF2 force constants of an adsorbate by finite differences in our DFT code (86 atoms): 382 s on 16 vCPUs (AMD EPYC)."]}